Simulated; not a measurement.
{"series": "The ions of M(CO)(PF3), in the gas", "what_changes": "the central atom, M", "about": "These values are gathered from the members' own records, and the series may have further members that aren't given here. A pair of members is compared in the methods that have both. The methods disagree on it if two put it in opposite orders, each by more than any stated margin, and it's otherwise too close to tell if one is within that margin. Signs are counted likewise. A percentage is null where the mean size is within the margin. Agreement between methods doesn't show that they're right.", "quantities": [{"quantity": "the vertical ionisation energy, in eV", "methods_and_checks": ["Single points in PySCF, in a triple-zeta basis with diffuse functions (quadruple zeta for CCSD(T)), on ωB97X-D3(BJ) structures, with a shared spin–orbit shift and, unless the value is vertical, zero-point energy. A member may never have been made. The check that follows covers only the members that are marked as within it. On 24 measured vertical ionisation energies of transition metals' compounds (d⁰ and d¹⁰ halides and oxides, metallocenes and two carbonyls), ωB97M-V is off by a mean of 0.22 eV (2.3%), which passes the limit of 5% that was set beforehand, as do its trends."], "members": [{"member": "Mo(CO)(PF3)", "note": "The singlet of Mo(CO)(PF3) lies too close to its triplet to be sure of its spin.", "ωB97M-V": 7.44, "PBE0-D3(BJ)": 7.58, "r²SCAN-D4": 7.65, "B2GP-PLYP-D3(BJ)": 7.77, "CCSD(T)": 7.66}, {"member": "Ru(CO)(PF3)", "note": "The triplet of Ru(CO)(PF3) lies too close to its singlet to be sure of its spin.", "ωB97M-V": 7.52, "PBE0-D3(BJ)": 7.57, "r²SCAN-D4": 7.58, "B2GP-PLYP-D3(BJ)": 7.9, "CCSD(T)": 7.81}, {"member": "Rh(CO)(PF3)", "note": "In ωB97M-V, Rh(CO)(PF3)⁺ at the neutral's structure is a mixture of spins (⟨S²⟩ is 0.27, against 0.00 for a pure singlet), and no energy is corrected for that.", "ωB97M-V": 8.09, "PBE0-D3(BJ)": 8.22, "r²SCAN-D4": 8.25, "B2GP-PLYP-D3(BJ)": 8.47, "CCSD(T)": 8.24}, {"member": "Ir(CO)(PF3)", "ωB97M-V": 8.39, "PBE0-D3(BJ)": 8.43, "r²SCAN-D4": 8.49, "B2GP-PLYP-D3(BJ)": 8.63, "CCSD(T)": 8.57}, {"member": "Ni(CO)(PF3)", "note": "ωB97M-V is 0.52 eV from CCSD(T) for this value, so the main value is unsure. CCSD(T) is unsure, since its triples move it by 0.92 eV for this value. Its own record has more doubts.", "ωB97M-V": 7.88, "PBE0-D3(BJ)": 7.96, "r²SCAN-D4": 8.45, "B2GP-PLYP-D3(BJ)": 9.38, "CCSD(T)": 8.4}], "agreement": {"margin": 0.05, "all methods": {"on_each_member's_sign": {"agree": 5, "disagree": 0}, "on_each_pair's_order": {"agree": 7, "disagree": 3}}, "PBE0-D3(BJ) against ωB97M-V": {"on_each_member's_sign": {"agree": 5, "disagree": 0}, "on_each_pair's_order": {"agree": 9, "disagree": 0, "too_close_to_tell": 1}, "mean_difference": 0.088, "mean_absolute_difference_as_percent_of_the_mean_size": 1.1, "mean_absolute_difference_in_changes_between_members_as_percent_of_their_mean_size": 11.3}, "r²SCAN-D4 against ωB97M-V": {"on_each_member's_sign": {"agree": 5, "disagree": 0}, "on_each_pair's_order": {"agree": 7, "disagree": 2, "too_close_to_tell": 1}, "mean_difference": 0.22, "mean_absolute_difference_as_percent_of_the_mean_size": 2.8, "mean_absolute_difference_in_changes_between_members_as_percent_of_their_mean_size": 45.7}, "B2GP-PLYP-D3(BJ) against ωB97M-V": {"on_each_member's_sign": {"agree": 5, "disagree": 0}, "on_each_pair's_order": {"agree": 8, "disagree": 2}, "mean_difference": 0.566, "mean_absolute_difference_as_percent_of_the_mean_size": 7.2, "mean_absolute_difference_in_changes_between_members_as_percent_of_their_mean_size": 104.0}, "CCSD(T) against ωB97M-V": {"on_each_member's_sign": {"agree": 5, "disagree": 0}, "on_each_pair's_order": {"agree": 9, "disagree": 1}, "mean_difference": 0.272, "mean_absolute_difference_as_percent_of_the_mean_size": 3.5, "mean_absolute_difference_in_changes_between_members_as_percent_of_their_mean_size": 34.4}}}, {"quantity": "the adiabatic ionisation energy, in eV", "methods_and_checks": ["Single points in PySCF, in a triple-zeta basis with diffuse functions (quadruple zeta for CCSD(T)), on ωB97X-D3(BJ) structures, with a shared spin–orbit shift and, unless the value is vertical, zero-point energy. A member may never have been made. Each ion has the lowest form that any start reached. Other isomers weren't searched for, and may lie lower. The check that follows covers only the members that are marked as within it. On 23 measured adiabatic ionisation energies of transition metals' compounds (small oxides, carbonyls, Cp compounds and three monofluorides), ωB97M-V is off by a mean of 0.22 eV (2.9%), which passes the limit of 5% that was set beforehand, as do its trends."], "members": [{"member": "Mo(CO)(PF3)", "note": "CCSD(T) is unsure, since its triples move it by 0.70 eV for this value. The singlet of Mo(CO)(PF3) lies too close to its triplet to be sure of its spin. Its own record has more doubts.", "ωB97M-V": 6.67, "PBE0-D3(BJ)": 6.94, "r²SCAN-D4": 7.15, "B2GP-PLYP-D3(BJ)": 7.07, "CCSD(T)": 6.81}, {"member": "Ru(CO)(PF3)", "note": "The triplet of Ru(CO)(PF3) lies too close to its singlet to be sure of its spin.", "ωB97M-V": 7.15, "PBE0-D3(BJ)": 7.28, "r²SCAN-D4": 7.36, "B2GP-PLYP-D3(BJ)": 7.65, "CCSD(T)": 7.5}, {"member": "Rh(CO)(PF3)", "ωB97M-V": 7.56, "PBE0-D3(BJ)": 7.65, "r²SCAN-D4": 7.69, "B2GP-PLYP-D3(BJ)": 7.73, "CCSD(T)": 7.59}, {"member": "Ir(CO)(PF3)", "note": "The spin–orbit shift, which is only rough for a transition metal's ions, is 0.30 eV for this value.", "ωB97M-V": 8.18, "PBE0-D3(BJ)": 8.07, "r²SCAN-D4": 8.05, "B2GP-PLYP-D3(BJ)": 8.12, "CCSD(T)": 8.05}, {"member": "Ni(CO)(PF3)", "note": "ωB97M-V is 0.58 eV from CCSD(T) for this value, so the main value is unsure. CCSD(T) is unsure, since its triples move it by 1.11 eV for this value. Its own record has more doubts.", "ωB97M-V": 7.19, "PBE0-D3(BJ)": 7.34, "r²SCAN-D4": 8.07, "B2GP-PLYP-D3(BJ)": 8.81, "CCSD(T)": 7.77}], "agreement": {"margin": 0.05, "all methods": {"on_each_member's_sign": {"agree": 5, "disagree": 0}, "on_each_pair's_order": {"agree": 7, "disagree": 2, "too_close_to_tell": 1}}, "PBE0-D3(BJ) against ωB97M-V": {"on_each_member's_sign": {"agree": 5, "disagree": 0}, "on_each_pair's_order": {"agree": 9, "disagree": 0, "too_close_to_tell": 1}, "mean_difference": 0.106, "mean_absolute_difference_as_percent_of_the_mean_size": 2.0, "mean_absolute_difference_in_changes_between_members_as_percent_of_their_mean_size": 23.9}, "r²SCAN-D4 against ωB97M-V": {"on_each_member's_sign": {"agree": 5, "disagree": 0}, "on_each_pair's_order": {"agree": 7, "disagree": 1, "too_close_to_tell": 2}, "mean_difference": 0.314, "mean_absolute_difference_as_percent_of_the_mean_size": 5.0, "mean_absolute_difference_in_changes_between_members_as_percent_of_their_mean_size": 69.1}, "B2GP-PLYP-D3(BJ) against ωB97M-V": {"on_each_member's_sign": {"agree": 5, "disagree": 0}, "on_each_pair's_order": {"agree": 7, "disagree": 2, "too_close_to_tell": 1}, "mean_difference": 0.526, "mean_absolute_difference_as_percent_of_the_mean_size": 7.5, "mean_absolute_difference_in_changes_between_members_as_percent_of_their_mean_size": 107.6}, "CCSD(T) against ωB97M-V": {"on_each_member's_sign": {"agree": 5, "disagree": 0}, "on_each_pair's_order": {"agree": 8, "disagree": 1, "too_close_to_tell": 1}, "mean_difference": 0.194, "mean_absolute_difference_as_percent_of_the_mean_size": 3.3, "mean_absolute_difference_in_changes_between_members_as_percent_of_their_mean_size": 50.7}}}, {"quantity": "the adiabatic electron affinity, in eV", "methods_and_checks": ["Single points in PySCF, in a triple-zeta basis with diffuse functions (quadruple zeta for CCSD(T)), on ωB97X-D3(BJ) structures, with a shared spin–orbit shift and, unless the value is vertical, zero-point energy. A member may never have been made. Each ion has the lowest form that any start reached. Other isomers weren't searched for, and may lie lower. The check that follows covers only the members that are marked as within it. On 36 measured adiabatic electron affinities of transition metals' compounds (mostly oxides and carbonyls, with only two halides), ωB97M-V is off by a mean of 0.20 eV (9.8%), which passes the limit of 12% that was set beforehand, as do its trends."], "members": [{"member": "Mo(CO)(PF3)", "note": "The singlet of Mo(CO)(PF3) lies too close to its triplet to be sure of its spin.", "ωB97M-V": 1.37, "PBE0-D3(BJ)": 1.51, "r²SCAN-D4": 1.61, "B2GP-PLYP-D3(BJ)": 1.61, "CCSD(T)": 1.7}, {"member": "Ru(CO)(PF3)", "note": "The triplet of Ru(CO)(PF3) lies too close to its singlet to be sure of its spin.", "ωB97M-V": 1.56, "PBE0-D3(BJ)": 1.64, "r²SCAN-D4": 1.71, "B2GP-PLYP-D3(BJ)": 1.65, "CCSD(T)": 1.54}, {"member": "Rh(CO)(PF3)", "ωB97M-V": 2.11, "PBE0-D3(BJ)": 2.21, "r²SCAN-D4": 2.36, "B2GP-PLYP-D3(BJ)": 2.67, "CCSD(T)": 2.4}, {"member": "Ir(CO)(PF3)", "note": "ωB97M-V is 0.42 eV from CCSD(T) for this value, so the main value is unsure.", "ωB97M-V": 1.92, "PBE0-D3(BJ)": 2.22, "r²SCAN-D4": 2.39, "B2GP-PLYP-D3(BJ)": 2.52, "CCSD(T)": 2.33}, {"member": "Ni(CO)(PF3)", "note": "The double hybrid lies 1.48 eV outside the other functionals' range for this value. Either side may be wrong, as where one determinant describes a species badly. In the reference determinant of CCSD(T), Ni(CO)(PF3)⁻ is a mixture of spins (⟨S²⟩ is 0.96, against 0.75 for a pure doublet), which makes CCSD(T) and B2GP-PLYP-D3(BJ) less sure.", "ωB97M-V": 0.64, "PBE0-D3(BJ)": 0.81, "r²SCAN-D4": 0.94, "B2GP-PLYP-D3(BJ)": -0.85, "CCSD(T)": 0.63}], "agreement": {"margin": 0.05, "all methods": {"on_each_member's_sign": {"agree": 4, "disagree": 1}, "on_each_pair's_order": {"agree": 8, "disagree": 1, "too_close_to_tell": 1}}, "PBE0-D3(BJ) against ωB97M-V": {"on_each_member's_sign": {"agree": 5, "disagree": 0}, "on_each_pair's_order": {"agree": 9, "disagree": 0, "too_close_to_tell": 1}, "mean_difference": 0.158, "mean_absolute_difference_as_percent_of_the_mean_size": 10.4, "mean_absolute_difference_in_changes_between_members_as_percent_of_their_mean_size": 14.6}, "r²SCAN-D4 against ωB97M-V": {"on_each_member's_sign": {"agree": 5, "disagree": 0}, "on_each_pair's_order": {"agree": 9, "disagree": 0, "too_close_to_tell": 1}, "mean_difference": 0.282, "mean_absolute_difference_as_percent_of_the_mean_size": 18.6, "mean_absolute_difference_in_changes_between_members_as_percent_of_their_mean_size": 20.1}, "B2GP-PLYP-D3(BJ) against ωB97M-V": {"on_each_member's_sign": {"agree": 4, "disagree": 1}, "on_each_pair's_order": {"agree": 9, "disagree": 0, "too_close_to_tell": 1}, "mean_difference": 0.0, "mean_absolute_difference_as_percent_of_the_mean_size": 39.2, "mean_absolute_difference_in_changes_between_members_as_percent_of_their_mean_size": 133.2}, "CCSD(T) against ωB97M-V": {"on_each_member's_sign": {"agree": 5, "disagree": 0}, "on_each_pair's_order": {"agree": 9, "disagree": 1}, "mean_difference": 0.2, "mean_absolute_difference_as_percent_of_the_mean_size": 13.9, "mean_absolute_difference_in_changes_between_members_as_percent_of_their_mean_size": 34.4}}}, {"quantity": "the peak of the total cross section for ionisation by electrons, in Å²", "methods_and_checks": ["The binary-encounter-Bethe (BEB) model, on PySCF's Hartree–Fock orbitals with its threshold moved to DFT's ionisation energy, or on G₀W₀'s levels from ωB97X-D3(BJ). Both have core potentials beyond Ne. On 1 measured peak cross section of a transition metal's compound, BEB on Hartree–Fock's levels is off by 0.30 Å² (2.0%), but that is too few to judge."], "members": [{"member": "Mo(CO)(PF3)", "note": "The singlet of Mo(CO)(PF3) lies too close to its triplet to be sure of its spin.", "BEB on Hartree–Fock's levels": 13.7, "BEB on G₀W₀'s levels": 16.4}, {"member": "Ru(CO)(PF3)", "note": "The triplet of Ru(CO)(PF3) lies too close to its singlet to be sure of its spin.", "BEB on Hartree–Fock's levels": 13.8, "BEB on G₀W₀'s levels": 16.3}, {"member": "Rh(CO)(PF3)", "BEB on Hartree–Fock's levels": 13.1, "BEB on G₀W₀'s levels": 15.9}, {"member": "Ir(CO)(PF3)", "BEB on Hartree–Fock's levels": 13.4, "BEB on G₀W₀'s levels": 16.1}, {"member": "Ni(CO)(PF3)", "BEB on Hartree–Fock's levels": 11.2, "BEB on G₀W₀'s levels": 13.8}], "agreement": {"BEB on G₀W₀'s levels against BEB on Hartree–Fock's levels": {"on_each_member's_sign": {"agree": 5, "disagree": 0}, "on_each_pair's_order": {"agree": 9, "disagree": 1}, "mean_difference": 2.66, "mean_absolute_difference_as_percent_of_the_mean_size": 20.4, "mean_absolute_difference_in_changes_between_members_as_percent_of_their_mean_size": 12.1}}}, {"quantity": "the mean static electronic polarisability, in Å³", "methods_and_checks": ["ωB97M-V without its VV10 term, in PySCF, with all electrons in x2c-TZVPPall and diffuse functions. The polarisability is the electronic part alone, from the dipole in small static fields. The check that follows covers only the members that are marked as within it. On 16 measured polarisabilities (of hydrides, halides, three metallocenes and OsO4), ωB97M-V is off by a mean of 0.31 Å³ (3.6%), which passes the limit of 6% that was set beforehand, as do its trends."], "members": [{"member": "Mo(CO)(PF3)", "note": "The singlet of Mo(CO)(PF3) lies too close to its triplet to be sure of its spin.", "ωB97M-V": 13.4}, {"member": "Ru(CO)(PF3)", "note": "The triplet of Ru(CO)(PF3) lies too close to its singlet to be sure of its spin.", "ωB97M-V": 11.4}, {"member": "Rh(CO)(PF3)", "ωB97M-V": 11.2}, {"member": "Ir(CO)(PF3)", "ωB97M-V": 12.6}, {"member": "Ni(CO)(PF3)", "ωB97M-V": 10.5}]}]}